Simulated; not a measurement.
{"formula": "Rb3TlNp2S6", "space_group": "C2/m", "property": "band gap", "method": {"name": "HSE06, without phonons or spin–orbit coupling", "program": "dft", "known_error": "We have no test on such magnets, and in our tests on four magnetic dioxides of actinides HSE06 missed the measured gap by 0.3 eV on average."}, "notes": ["Whether the gap is direct is judged in the zone of the magnetic cell, which is twice as large as the crystal's primitive cell and folds its bands.", "Spin–orbit coupling, which is left out, splits a partly filled f shell, and may change this gap markedly.", "The remaining notes are on the crystal's structure and ground state.", "A partly filled 5f shell has several states in r²SCAN, and a calculation can end in one that is up to 0.1 eV per atom above the lowest, with another gap and another ranking of the magnetic orders.", "The ground state's moments on neptunium are the spins alone, without the orbital moments that spin–orbit coupling brings. The real moments on neptunium, and their order, may be quite different, or they may vanish.", "r²SCAN puts the filled 5f levels of neptunium too high and the empty ones too low, so the real gap may be much wider than r²SCAN's.", "r²SCAN+rVV10 can choose the wrong magnetic order, or give one to a crystal that really has none."], "values": {"band_gap_eV": 1.57, "gap_type": "direct", "least_direct_gap_eV": 1.57, "band_gap_with_spin_orbit_eV": null}, "structure": {"cell": {"a": 19.109, "b": 4.147, "c": 9.101, "beta": 105.23}, "sites": [["Rb", "2a", 0, 0, 0], ["Rb", "4i", 0.3499, 0, 0.6607], ["Tl", "2c", 0, 0, 0.5], ["Np", "4i", 0.3294, 0, 0.1649], ["S", "4i", 0.1753, 0, 0.6425], ["S", "4i", 0.1798, 0, 0.0489], ["S", "4i", 0.4674, 0, 0.2375]], "relaxed_in": "r²SCAN+rVV10", "starting_structure": "a calculated one from the Alexandria database"}, "ground_state": {"method": "r²SCAN+rVV10", "program": "dft", "energy_above_hull_meV_per_atom": 21, "band_gap_eV": 0.76, "band_gap_with_spin_orbit_eV": 0.7, "magnetic_order": "antiferromagnetic"}, "notes_on_the_results": {"notes": ["HSE06 with spin–orbit coupling isn't set up here for magnets. The change that the coupling makes in r²SCAN+rVV10 would leave a gap of 1.51 eV, but what it does to this partly filled shell there needn't hold in HSE06."]}, "run_times": {"this_property": ["HSE06 single point with band energies, with its SCF unconverged (24 atoms, 12 k-points, bands at 6 k-points, spin-polarised): 3.9 min on 32 vCPUs (Intel Xeon).", "HSE06 single point with band energies, 2 runs (24 atoms, 12 k-points, bands at 6 k-points, spin-polarised): 12 to 37 min each on 32 vCPUs (Intel Xeon).", "PBEsol+U single point, 2 runs (24 atoms, 6 k-points, spin-polarised): 35 s to 5.2 min each on 4 vCPUs (Intel Xeon).", "PBEsol+U search for the lowest filling of the orbitals (24 atoms, 6 k-points, spin-polarised, light settings): 12 min on 4 vCPUs (Intel Xeon).", "Together these used 29 vCPU-hours."]}}